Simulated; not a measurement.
{"series": "Crystals of M(C17H29)(C13H19) (C17H29 is CC(C)(C)c1cc(C(C)(C)C)[c-](C(C)(C)C)c1; C13H19 is C=C(C)[CH-]C1=CCC2CC1C2(C)C)", "what_changes": "the metal M, or the crystal's form", "about": "These values are gathered from the members' own records, and the series may have further members that aren't given here. A pair of members is compared in the methods that have both. The methods disagree on it if two put it in opposite orders, each by more than any stated margin, and it's otherwise too close to tell if one is within that margin. Signs are counted likewise. A percentage is null where the mean size is within the margin. Agreement between methods doesn't show that they're right.", "quantities": [{"quantity": "the static energy of sublimation, in kJ/mol", "methods_and_checks": ["Plane-wave PAW DFT in VASP 6.6.1, at 520 eV, without spin–orbit coupling. rev-vdW-DF2 relaxed the crystal, with its cell and in its starting symmetry unless a mode at Γ proved clearly unstable, and the free molecule. r²SCAN-D4, r²SCAN+rVV10 and, in all but the dearest crystals, PBE0-D4 are single points on those structures. The compound is taken to stay this crystal and to evaporate whole: melting, other crystal forms, the loss of a ligand and decomposition weren't calculated, so a value doesn't show that it can be sublimed. In a check against measurements, rev-vdW-DF2 met our marks for enthalpies and temperatures, but missed our mark for changes between like compounds. They're mostly halides, carbonyls, cyclopentadienyls and β-diketonates, with no amide or alkoxide. Some vibrations, single points and gases' shapes were redone after its first scores. On 69 measured crystals the enthalpy's mean error was 13% in rev-vdW-DF2, 13% in r²SCAN-D4, 19% in r²SCAN+rVV10 and 11% in PBE0-D4, with biases of +8%, +3%, +17% and +3%. Part of that is the measurements', as two of one compound differ by 13% on average, in the 39 that have several. In rev-vdW-DF2 the change between 92 like pairs was off by 14 kJ/mol (81% of its mean size), with the right sign in 40 of the 53 changes of 10 kJ/mol or more. On 29, the kelvins at which a measured pressure is reached were off by 8%, 12%, 8% and 12%, in that order of methods, and the pressures by a mean 1.0, 1.6, 1.0 and 1.7 powers of ten. For the 16 metal-organics, hypothetical packings included, log10 of the calculated pressure over the measured one averaged +1.2, +1.9, +0.1 and +2.4, and 9 M(acac)3's entropies of sublimation were 12 to 20% too high, which r²SCAN+rVV10's high enthalpies offset. Hypothetical packings were off by 24% in 25 enthalpies and 15% in 6 temperatures, in rev-vdW-DF2. The worst temperature, ZrBr4's, was off by -44%."], "members": [{"member": "Fe(C17H29)(C13H19) in P2_12_12_1, COD 4080019", "rev-vdW-DF2": 141.6, "r²SCAN-D4": 118.6, "r²SCAN+rVV10": 144.0, "PBE0-D4": 111.2}, {"member": "Ru(C17H29)(C13H19) in P2_12_12_1, hypothetical, packed as its analogue in COD 4080019", "rev-vdW-DF2": 142.3, "r²SCAN-D4": 119.2, "r²SCAN+rVV10": 144.8, "PBE0-D4": 112.8}], "agreement": {"margin": 2.0, "all methods": {"on_each_member's_sign": {"agree": 2, "disagree": 0}, "on_each_pair's_order": {"agree": 0, "disagree": 0, "too_close_to_tell": 1}}, "r²SCAN-D4 against rev-vdW-DF2": {"on_each_member's_sign": {"agree": 2, "disagree": 0}, "on_each_pair's_order": {"agree": 0, "disagree": 0, "too_close_to_tell": 1}, "mean_difference": -23.1, "mean_absolute_difference_as_percent_of_the_mean_size": 16.2, "mean_absolute_difference_in_changes_between_members_as_percent_of_their_mean_size": null}, "r²SCAN+rVV10 against rev-vdW-DF2": {"on_each_member's_sign": {"agree": 2, "disagree": 0}, "on_each_pair's_order": {"agree": 0, "disagree": 0, "too_close_to_tell": 1}, "mean_difference": 2.45, "mean_absolute_difference_as_percent_of_the_mean_size": 1.7, "mean_absolute_difference_in_changes_between_members_as_percent_of_their_mean_size": null}, "PBE0-D4 against rev-vdW-DF2": {"on_each_member's_sign": {"agree": 2, "disagree": 0}, "on_each_pair's_order": {"agree": 0, "disagree": 0, "too_close_to_tell": 1}, "mean_difference": -30.0, "mean_absolute_difference_as_percent_of_the_mean_size": 21.1, "mean_absolute_difference_in_changes_between_members_as_percent_of_their_mean_size": null}}}]}